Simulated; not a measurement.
{"formula": "Ti2Co2IrPtZn2", "space_group": "P-4m2", "property": "orbital make-up of the electronic states", "method": {"name": "r²SCAN, with Löwdin's projections of the states", "program": "our DFT code", "known_error": "In our tests on 61 crystals, our DFT code and VASP agreed within 0.05 eV on a centre and 1 point on a share nine times in ten, but another choice of orbitals often changes a share by 10 to 60% of itself, and typically moves a centre by 0.1 eV, or by 0.3 for an early metal's d and 0.7 for a metal's p."}, "notes": ["Our DFT code projects the states on free atoms' orbitals, made orthogonal by Löwdin's method, and our own script averages over energy, so counts and shares are approximate.", "A shell's centre is the mean energy of the middle 80% of its filled states, over all its element's atoms, and its marks are the means around their 10% and 90% points. Its count includes its share of the bonds, so a formally empty shell has one too.", "In our tests against measurement (in arXiv:1505.05245 and arXiv:2007.11150), r²SCAN put the d states of Zn and Cd 1.6 to 3.2 eV too high.", "Energies are from the Fermi level, and states are counted down to −12 eV, or −17 for Ti 3d and Zn 3d. A shell may have gaps between its marks, so its centre is a mean and needn't be a level. Weight in a distant band can pull a mark far out, and the centre too.", "Densities of states are of both spins, and are converged to about 5%, except beside narrow peaks and in dips. Those at the Fermi level are averaged over about 0.1 eV, so beside a steep edge they take in its tail.", "The rest of the states lies in shells that aren't named, such as most elements' outer s, or in no orbital, as between the atoms. Most metals' empty p shells aren't projected on, so their neighbours' counts and shares take in part of that weight.", "These states are calculated without spin–orbit coupling, which would split Ir 5d and Pt 5d.", "The remaining notes are on the crystal's structure and ground state.", "r²SCAN can give a metal moments that are too large, or that the real one lacks, and can choose the wrong order."], "values": {"filled_shells": {"Ti 3d": {"electrons_per_atom": 3.0, "centre_eV": -2.46, "lower_mark_eV": -5.4, "upper_mark_eV": -0.5}, "Co 3d": {"electrons_per_atom": 7.9, "centre_eV": -1.96, "lower_mark_eV": -3.8, "upper_mark_eV": -0.8}, "Ir 5d": {"electrons_per_atom": 8.2, "centre_eV": -3.18, "lower_mark_eV": -5.4, "upper_mark_eV": -1.4}, "Pt 5d": {"electrons_per_atom": 9.0, "centre_eV": -4.13, "lower_mark_eV": -6.1, "upper_mark_eV": -2.3}, "Zn 3d": {"electrons_per_atom": 9.9, "centre_eV": -7.19, "lower_mark_eV": -7.4, "upper_mark_eV": -6.2}}, "states_at_the_fermi_level_per_eV_per_atom": 0.31, "mean_states_per_eV_per_atom_in_ranges_from_the_fermi_level": {"−1.5 to 0 eV": 0.92, "−0.3 to 0 eV": 0.32, "0 to 0.3 eV": 0.3, "0 to 1.5 eV": 0.45}, "shares_at_the_fermi_level_percent": {"Ti 3d": 39, "Co 3d": 20, "Ir 5d": 11, "Pt 5d": 4, "Zn 3d": 1, "the rest": 25}, "states_at_the_fermi_level_per_eV_per_atom_of_its_element": {"Ti 3d": 0.48, "Co 3d": 0.25, "Ir 5d": 0.27, "Pt 5d": 0.11, "Zn 3d": 0.01}}, "structure": {"cell": {"a": 4.24, "c": 6.014}, "sites": [["Ti", "2g", 0, 0.5, 0.2441], ["Co", "1a", 0, 0, 0], ["Co", "1c", 0.5, 0.5, 0.5], ["Ir", "1b", 0.5, 0.5, 0], ["Pt", "1d", 0, 0, 0.5], ["Zn", "2g", 0, 0.5, 0.7505]], "relaxed_in": "r²SCAN", "starting_structure": "a calculated one from the Open Quantum Materials Database"}, "ground_state": {"method": "r²SCAN", "program": "our DFT code", "energy_above_hull_meV_per_atom": 0, "magnetic_order": "antiferromagnetic"}, "notes_on_the_results": {"notes": ["Within 1.5 eV of the Fermi level the density of states, per eV and atom and averaged over about 0.1 eV, is highest (1.53) at −1.30 eV. Within 1.5 eV of the Fermi level it is lowest (0.29) at +0.20 eV."]}, "run_times": {"this_property": ["Our DFT code, r²SCAN single point with density of states (16 atoms, 6×6×6 k-mesh, 11×11×11 k-mesh for the density of states, spin-polarised): 3.5 min on 16 vCPUs (AMD EPYC)."]}}